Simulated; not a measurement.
{"formula": "Zn2SiO4", "space_group": "Pnma", "property": "point defect", "of": {"defect": "Cl on O's site", "site": ["O", "8d", 0.1629, 0.5497, 0.795]}, "method": {"name": "r²SCAN supercell at one k-point, searched from several starting structures in PBEsol, relaxed in VASP, given its energies by single points in our DFT code, corrected for its size, and set against HSE06's band edges", "program": "VASP 6.6.1 for the supercells' structures, with our DFT code for their energies, our DFT code for the band edges and the permittivity, and pydefect 0.10.1 for the correction", "known_error": "Twenty donors' levels were 0.15 eV from measured ones on average, but the seven deeper than 0.1 eV were 0.4 off and the worst 1.4; formation energies were 0.5 eV off for Schottky and Frenkel pairs, nearly all in halides, and a like calculation of neutral oxygen vacancies was 0.8 eV off. All those tests but the oxygen vacancies' had VASP's energies for the supercells, and not our DFT code's. The cells weren't relaxed again in our DFT code, which would usually change the energies only slightly."}, "notes": ["The remaining notes are on the crystal's structure and ground state.", "The measured crystal that matches it was made under high pressure, and may be only metastable at normal pressure.", "A real form can lie above another if it is made at high pressure or temperature. DFT can also misrank two forms, as r²SCAN puts rutile above anatase, and hcp Co above bcc.", "The gap in r²SCAN is typically 20 to 30% too narrow, by our tests."], "caution": "Some of these results are doubtful; see the notes after them.", "structure": {"cell": {"a": 10.279, "b": 6.657, "c": 5.064}, "sites": [["Zn", "8d", 0.156, 0.0004, 0.1755], ["Si", "4c", 0.4079, 0.25, 0.1767], ["O", "4c", 0.0606, 0.25, 0.2383], ["O", "4c", 0.3878, 0.25, 0.8567], ["O", "8d", 0.1629, 0.5497, 0.795]], "relaxed_in": "r²SCAN", "starting_structure": "a measured one from the Crystallography Open Database"}, "values": {"host_band_gap_eV": 4.71, "stable_charges": [1, 0], "transition_levels": [{"charges": "+1/0", "above_valence_band_eV": 4.58, "below_conduction_band_eV": 0.12, "kind": "shallow donor"}], "formation_energy_with_fermi_level_at_valence_band_top_eV": {"+1": -1.63, "0": 2.96, "-1": 7.75}, "formation_energy_with_fermi_level_in_mid_gap_eV": 0.73, "growth_for_these_energies": {"favours_the_defect": "most", "chemical_potentials_from_elements_at_0_K_eV": {"Cl": -2.07, "O": -3.34}, "in_equilibrium_with": ["elemental Zn", "solid SiO₂ from the Materials Project", "solid ZnCl₂ from the Materials Project"]}}, "ground_state": {"method": "r²SCAN", "program": "our DFT code", "energy_above_hull_meV_per_atom": 14, "magnetic_order": "none"}, "notes_on_the_results": {"notes": ["Charges from +1 to −1 were calculated, in a supercell of 112 atoms whose images lie 12.1 Å apart. There, at one mean-value k-point, away from Γ, VASP relaxed 13 defect structures with PBEsol, and then, with r²SCAN, the best at each charge that the defect held. A relaxation stops, often at its first step in the second functional, once it is predicted to gain under 4 meV more in the first or 8 meV in the second, and that gain is counted. One that runs out of steps may have up to 50 meV left. The size correction (after Kumagai and Oba) uses a static permittivity of 6.2 to 6.8 by axis. Of three sites it is on the one that is lowest at a charge of +1, by 0.19 and 0.28 eV in PBEsol. Its other charges were started only there, and on another site its levels may differ.", "Aligned by the mean electrostatic potential, HSE06's valence-band top lies 0.92 eV below r²SCAN's, and its conduction-band bottom 0.41 eV above r²SCAN's, whose gap is 3.37 eV with the supercell's settings. Unless it is said below, a deep level stays put while those edges move, so its depth changes by that edge's shift.", "The formation energies and levels are from single points in our DFT code with r²SCAN, at the same k-point, on the structures that VASP relaxed: the perfect cell's and the defect's at charges of +1 and −1. The elements' energies are our DFT code's too, as the chemical potentials are. The structures, the spins, the orbitals that decide which states count and the band masses are VASP's. So are r²SCAN's own gap and band edges above.", "The level (+1/0) is shallow: no deeper state of its electron was found by a search that began in PBEsol, and a hydrogen-like model with a calculated band mass of 0.38 free-electron masses binds it by roughly 0.12 eV. No negative state was found to be stable in the gap (though −1 misses by only 0.08 eV).", "At a charge of +1, it has 1 Si at 2.16 Å and 2 Zn at 2.44 to 2.53 Å, where O had 1 Si at 1.63 Å and 2 Zn at 1.96 to 1.98 Å, and lies 0.5 Å off the site.", "At a charge of −1 it or the atoms near it can rearrange, but the best such structure that was found misses being stable by 0.08 eV where it comes nearest: it has 4 Zn at 2.36 to 2.77 Å and 3 O at 2.75 to 2.87 Å, where O had 1 Si at 1.63 Å and 2 Zn at 1.96 to 1.98 Å (of which 1 Si is now 3.07 Å away), and lies 1.7 Å off the site.", "At a charge of −1 the extra electrons spread widely from each of the search's usual starting structures that settled in PBEsol, whose conduction band lies too low. So four distorted starting structures were relaxed again at a k-point where that band lies 0.96 eV higher. The lowest structure that kept those electrons localised was relaxed in r²SCAN at the usual k-point, and kept them there too.", "Cl₂ and O₂ are taken as no richer than at 1000 K and 1 bar, and all else is at 0 K. With the Fermi level less than 1.63 eV above the valence-band top its energy is below zero, so it would form until it had pushed the Fermi level back. The supercell's shape and volume were held, and the strain around this Cl reaches its images, so the formation energies may be too high or too low.", "Only the nearest neighbours are listed, so longer bonds may be left out. HSE06 often makes so wide a gap too narrow, by a few tenths of an eV or, in the widest, by over 2 eV, so levels may lie further from one edge or both than is given, and one just inside the true gap may be missed. The edges' error also passes into the formation energies of charged states, and of those with a shallow or localised carrier.", "The remaining notes are on the crystal's structure and ground state.", "The crystal lies 14 meV per atom above another structure of this formula, a measured one (COD 9007627) in space group R-3."]}, "run_times": {"this_property": ["Our DFT code, r²SCAN single point, 4 runs: from 15 s (28 atoms, 36 k-points) to 96 s (112 atoms, 1 k-point, charged cell) on 4 vCPUs, summing to 4.7 min.", "Our DFT code, HSE06 single point (28 atoms, 18 k-points): 49 s on 16 vCPUs (AMD EPYC).", "Our DFT code, r²SCAN single point with band energies (28 atoms, 64 k-points, bands at 4 k-points): 20 s on 4 vCPUs (AMD EPYC).", "Our DFT code, r²SCAN DFPT Γ-point phonons, permittivity and Born charges with their ground state (28 atoms, 36 k-points, further k-points of its own for the field's response): 82 s on 16 vCPUs (AMD EPYC).", "pydefect, finite-size charge corrections, 13 runs: 2 to 3 s each on 4 vCPUs (AMD EPYC), summing to 35 s.", "Its runs, timed or not, include those on the perfect crystal, and any on an element, but not those behind its hull of competing phases."]}}